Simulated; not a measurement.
{"subject": "Diffusion of one Pd adatom at a close-packed step of Mo(110)", "series": ["Adatoms at a close-packed step of Mo(110), in which the adatom changes", "Pd adatoms at a close-packed step of metals' bcc (110) faces, in which the substrate's metal changes"], "substrate": "The cell has Mo₈₀ and one adatom, in 10.89 × 11.76 Å at 90°, and is 24.7 Å high. It was cut from the bcc crystal (a = 3.143 Å in r²SCAN+rVV10), with close-packed rows along x, and its lowest 40 atoms are held. The slab is the vicinal (5 4 1) face, whose straight steps have no kinks and lie only four or five rows apart. The clean slab was relaxed in each semilocal method, also from one random shake, which found nothing lower by over 0.02 eV. No other reconstruction was tried, whatever the real face does.", "method": {"r²SCAN+rVV10": "Plane-wave PAW in the DFT code, with a cutoff of 450 eV (the middle of a smooth one), 3 × 3 k-points centred on Γ, Gaussian smearing of 0.15 eV extrapolated to zero, and a dipole correction. Sites and saddles were run without spin, unless a test of each found a lower magnetic state. Each site and saddle is converged to 0.03 eV/Å on DFT's own forces, and each saddle's DFT curvature along its path is negative or nearly zero, unless a doubt says otherwise. Forces had an SCF tolerance of 1e-6 eV an atom, which is looser than the default. Each energy had the default, and the program's search for lower electronic states. In a magnetic slab that search keeps the order of the slab's moments.", "PBEsol": "Converged in the same way at its own lattice constant (-0.4%), with a cutoff of 420 eV. Its points began at r²SCAN+rVV10's, and it had no search of its own for other sites or paths.", "RPBE": "Converged in the same way at its own lattice constant (+1.0%), with a cutoff of 420 eV. Its points began at r²SCAN+rVV10's, and it had no search of its own for other sites or paths.", "search": "The learned potential PET-MAD-S v1.6.0 and then PET-OMAD-S v1.0.0, corrected to this case's 44 r²SCAN+rVV10 points, proposed the structures. From 25 unlike places it found 4 sites and traced 5 paths between sites, and 2 exchanges with one surface atom, of which DFT followed the lowest if it came within about 0.6 eV of the hops. Every energy here is DFT's, but which sites a saddle joins, and the stability of each point in other directions, rest on that corrected potential.", "left_out": "The energies have no zero-point or thermal part, and no spin–orbit coupling. The cell is neutral, and the surface has no defects but those named."}, "known_errors": ["Against 5 measured barriers along steps, r²SCAN+rVV10's median error is 35% (0.27 eV), and against 10 measured Ehrlich–Schwoebel barriers it is 0.15 eV (120% of their mean size), with 0.68 eV the worst. PBEsol's are 39% and 136%, and RPBE's 30% and 98%. Always guessing the median measured value would err by 18% and 0.05 eV (44%), so both miss our marks. It was noticed afterwards that one measured descent probably counts from a trap at the step's brink. Counted so, r²SCAN+rVV10's median error falls to 0.10 eV (85%), which still misses. Real steps have kinks, at which descent can be easier. On flat faces, mostly of metals, r²SCAN+rVV10's barriers have a median error of 26% against 87 measurements, which misses our mark of 20%.", "Against 26 measured adsorption energies of metal atoms, nearly all on metals, r²SCAN+rVV10's median error is 26% (0.53 eV; always guessing the measured median gives 15%), and it binds too strongly in 21. That misses our mark of 10%.", "A harder search from other starts, begun on another potential, was made for 7 random cases of this sort (1 slower one had not ended, and may do worse). It changed none of 27 barriers by over 0.03 eV, and 1 more had a value in only one of the searches. Rearranged structures are only met by chance, and it met one over 0.1 eV below the usual search's lowest in none of those cases.", "In 4 random cases at steps, one more layer with a finer k-mesh and more vacuum changed barriers by a mean of 0.02 eV (4% of their mean size) and at most 0.05 eV, and adsorption energies by a mean of 0.01 eV (1% or less of their mean size) and at most 0.01 eV. It changed one case's Ehrlich–Schwoebel barriers by more, from +0.09 to -0.06 eV by a hop, and from -0.07 to -0.16 by exchange. Wider terraces weren't tried. "], "meanings": "An adsorption energy is from the clean slab and the free atom, and is negative where the atom binds. The terrace's hop runs along the step, between the first and second rows behind the edge's own. A barrier for descending counts from the lowest site at the brink, or from the terrace's if the brink has none. An Ehrlich–Schwoebel barrier is the descent's saddle less that of the terrace's hop. In an exchange the adatom takes the place of an atom of the edge, and pushes it out to the step's foot. Exchange on the terrace and along the foot isn't covered, though on some (100) faces it is the terrace's easier move.", "doubts": ["Some of these results are doubtful; see the notes after them."], "energies_eV": {"barrier for hopping on the terrace": {"r²SCAN+rVV10": 0.476, "PBEsol": 0.469, "RPBE": 0.405}, "barrier for hopping along the step's foot": {"r²SCAN+rVV10": 0.337, "PBEsol": 0.341, "RPBE": 0.269}, "barrier for descending by a hop": {"r²SCAN+rVV10": 0.803, "PBEsol": 0.828, "RPBE": 0.652}, "Ehrlich–Schwoebel barrier, by a hop": {"r²SCAN+rVV10": 0.497, "PBEsol": 0.496, "RPBE": 0.37}, "barrier for descending by exchange": {"r²SCAN+rVV10": 1.088, "PBEsol": 1.048, "RPBE": 1.068}, "Ehrlich–Schwoebel barrier, by exchange": {"r²SCAN+rVV10": 0.782, "PBEsol": 0.716, "RPBE": 0.786}, "energy at the step's foot, from the terrace": {"r²SCAN+rVV10": -0.387, "PBEsol": -0.424, "RPBE": -0.259}, "adsorption energy at the step's foot": {"r²SCAN+rVV10": -5.168, "PBEsol": -5.216, "RPBE": -4.001}}, "agreement_between_methods": ["The barrier for hopping along the step's foot spans 0.072 eV among these 3 methods, or 23% of their mean size.", "The adsorption energy at the step's foot spans 1.215 eV among these 3 methods, or 25% of their mean size.", "Of descent by a hop and descent by exchange, descent by a hop is lower in r²SCAN+rVV10, PBEsol and RPBE.", "They agree on the sign of each energy that more than one of them gives."], "rates_per_second": {"about": "At 25, 100, 250 and 400 °C, for crossing one copy of that saddle from the site that its barrier counts from, by transition-state theory with no tunnelling or recrossing. Every method takes r²SCAN+rVV10's prefactors, which treat the adatom alone, on a held slab, as a quantum harmonic oscillator. The prefactors haven't been checked against measurements, and an error of 0.1 eV in a barrier changes a rate 49-fold at 25 °C and 5.6-fold at 400 °C.", "hopping on the terrace": {"prefactor": "1.4e12, 1.4e12, 1.4e12, 1.4e12 (from vibrations of 1.3, 2.9 and 5.1 THz at the site, and 2.6 and 5.1 THz across the saddle)", "r²SCAN+rVV10": "1.3e4, 5.2e5, 3.6e7, 3.8e8", "PBEsol": "1.7e4, 6.5e5, 4.3e7, 4.3e8", "RPBE": "2.0e5, 4.8e6, 1.8e8, 1.3e9", "fastest_over_slowest": "16, 9.1, 4.8, 3.4"}, "hopping along the step's foot": {"prefactor": "1.8e12, 1.8e12, 1.8e12, 1.8e12 (from vibrations of 2.0, 2.6 and 4.4 THz at the site, and 2.7 and 4.7 THz across the saddle)", "r²SCAN+rVV10": "3.7e6, 5.1e7, 1.0e9, 5.5e9", "PBEsol": "3.1e6, 4.5e7, 9.4e8, 5.1e9", "RPBE": "5.2e7, 4.2e8, 4.7e9, 1.8e10", "fastest_over_slowest": "16, 9.4, 4.9, 3.5"}, "descending by a hop": {"prefactor": "1.5e12, 1.5e12, 1.5e12, 1.5e12 (from vibrations of 1.4, 2.8 and 5.0 THz at the site, and 2.5 and 5.2 THz across the saddle)", "r²SCAN+rVV10": "4.1e-2, 2.2e1, 2.8e4, 1.5e6", "PBEsol": "1.6e-2, 1.0e1, 1.6e4, 9.7e5", "RPBE": "1.5e1, 2.4e3, 8.0e5, 2.0e7", "fastest_over_slowest": "9.4e2, 2.4e2, 50, 21"}, "descending by exchange": {"prefactor": "1.4e12, 1.4e12, 1.4e12, 1.4e12 (assumed to be that for hopping on the terrace, so these rates may be tenfold off or more)", "r²SCAN+rVV10": "5.7e-7, 2.8e-3, 4.6e1, 1.0e4", "PBEsol": "2.7e-6, 9.9e-3, 1.1e2, 2.0e4", "RPBE": "1.2e-6, 5.3e-3, 7.2e1, 1.4e4", "fastest_over_slowest": "4.7, 3.5, 2.4, 2"}}, "sites_and_saddles_in_r²SCAN+rVV10": {"terrace site": {"nearest_neighbours_A": "2 Mo at 2.54, 1 Mo at 2.92, 1 Mo at 2.94", "distance_beyond_the_edge's_row_A": -3.75, "height_over_the_edge's_row_A": 2.05, "most_displaced_atom_of_the_slab": "Mo, by 0.08 Å", "adatom's_Bader_charge_e": -0.57, "adatom's_Hirshfeld_moment_muB": 0.0, "cell's_moment_muB": 0.98, "change_in_the_work_function_eV": -0.16, "atoms_around_the_adatom_A": "Pd 0.00 0.00 0.00; Mo -0.95 -1.67 -1.67; Mo 0.93 0.95 -2.17; Mo 1.81 -1.59 -1.64; Mo -1.84 0.89 -2.11; Mo -0.04 -0.79 -3.99"}, "saddle on the terrace": {"energy_over_the_terrace_site_eV": 0.476, "nearest_neighbours_A": "1 Mo at 2.50, 1 Mo at 2.51", "distance_beyond_the_edge's_row_A": -3.76, "height_over_the_edge's_row_A": 2.12, "most_displaced_atom_of_the_slab": "Mo, by 0.10 Å", "adatom's_Bader_charge_e": -0.51, "adatom's_Hirshfeld_moment_muB": 0.0, "cell's_moment_muB": 1.0, "change_in_the_work_function_eV": -0.12, "adatom's_rough_share_of_the_motion_along_the_path": 0.96, "atoms_around_the_adatom_A": "Pd 0.00 0.00 0.00; Mo -0.51 0.94 -2.26; Mo 0.51 -1.71 -1.76; Mo 2.24 0.86 -2.19; Mo -2.25 -1.61 -1.72; Mo -3.18 0.88 -2.21; Mo 3.18 -1.63 -1.74"}, "site at the brink": {"energy_over_the_terrace_site_eV": 0.171, "nearest_neighbours_A": "1 Mo at 2.55, 1 Mo at 2.58, 1 Mo at 2.89, 1 Mo at 2.91", "distance_beyond_the_edge's_row_A": -1.19, "height_over_the_edge's_row_A": 2.02, "most_displaced_atom_of_the_slab": "Mo, by 0.09 Å", "adatom's_Bader_charge_e": -0.58, "adatom's_Hirshfeld_moment_muB": 0.0, "cell's_moment_muB": 1.05, "change_in_the_work_function_eV": -0.11, "atoms_around_the_adatom_A": "Pd 0.00 0.00 0.00; Mo 0.96 0.99 -2.14; Mo -0.98 -1.60 -1.77; Mo -1.78 0.91 -2.09; Mo 1.81 -1.50 -1.72; Mo -0.06 -0.79 -3.97"}, "saddle of the descent by a hop": {"energy_over_the_terrace_site_eV": 0.974, "nearest_neighbours_A": "1 Mo at 2.48, 1 Mo at 2.52", "distance_beyond_the_edge's_row_A": 0.9, "height_over_the_edge's_row_A": 1.9, "most_displaced_atom_of_the_slab": "Mo, by 0.09 Å", "adatom's_Bader_charge_e": -0.51, "adatom's_Hirshfeld_moment_muB": 0.0, "cell's_moment_muB": 1.08, "change_in_the_work_function_eV": -0.04, "adatom's_rough_share_of_the_motion_along_the_path": 0.95, "atoms_around_the_adatom_A": "Pd 0.00 0.00 0.00; Mo 1.39 0.51 -1.99; Mo -1.44 0.52 -2.00; Mo 0.40 2.97 -2.43; Mo 0.40 -1.25 -3.74; Mo -0.54 1.28 -4.26; Mo -2.32 3.00 -2.44; Mo 3.99 0.51 -2.03"}, "saddle of the descent by exchange": {"energy_over_the_terrace_site_eV": 1.259, "nearest_neighbours_A": "1 Mo at 2.59, 1 Mo at 2.60, 1 Mo at 2.71, 1 Mo at 2.84", "distance_beyond_the_edge's_row_A": -0.61, "height_over_the_edge's_row_A": 1.23, "most_displaced_atom_of_the_slab": "Mo, by 1.63 Å, with its neighbours 1 Mo at 2.35, 1 Mo at 2.41, 1 Pd at 2.59 Å", "adatom's_Bader_charge_e": -0.7, "adatom's_Hirshfeld_moment_muB": 0.0, "cell's_moment_muB": 1.01, "change_in_the_work_function_eV": 0.03, "adatom's_rough_share_of_the_motion_along_the_path": 0.38, "atoms_around_the_adatom_A": "Pd 0.00 0.00 0.00; Mo 0.15 -2.40 -0.98; Mo -1.25 1.72 -1.50; Mo 1.57 1.66 -1.46; Mo 2.51 -0.80 -1.07; Mo -2.85 -0.81 -1.13; Mo 0.56 -0.11 -3.24; Mo -2.12 -0.06 -3.34; Mo -1.27 -2.62 -2.84"}, "site at the step's foot": {"energy_over_the_terrace_site_eV": -0.387, "nearest_neighbours_A": "1 Mo at 2.58, 1 Mo at 2.68, 1 Mo at 2.72, 1 Mo at 2.86", "distance_beyond_the_edge's_row_A": 2.56, "height_over_the_edge's_row_A": -0.0, "most_displaced_atom_of_the_slab": "Mo, by 0.08 Å", "adatom's_Bader_charge_e": -0.63, "adatom's_Hirshfeld_moment_muB": 0.0, "cell's_moment_muB": 1.03, "change_in_the_work_function_eV": 0.0, "atoms_around_the_adatom_A": "Pd 0.00 0.00 0.00; Mo 1.04 0.74 -2.25; Mo -0.83 -1.82 -1.79; Mo -0.85 2.54 -0.46; Mo -1.74 0.71 -2.16; Mo 1.90 2.46 -0.47; Mo 1.90 -1.76 -1.78"}, "saddle along the step's foot": {"energy_over_the_terrace_site_eV": -0.05, "nearest_neighbours_A": "1 Mo at 2.58, 1 Mo at 2.64, 1 Mo at 2.67", "distance_beyond_the_edge's_row_A": 2.64, "height_over_the_edge's_row_A": 0.12, "most_displaced_atom_of_the_slab": "Mo, by 0.08 Å", "adatom's_Bader_charge_e": -0.53, "adatom's_Hirshfeld_moment_muB": 0.0, "cell's_moment_muB": 1.04, "change_in_the_work_function_eV": -0.02, "adatom's_rough_share_of_the_motion_along_the_path": 0.96, "atoms_around_the_adatom_A": "Pd 0.00 0.00 0.00; Mo -0.51 0.79 -2.40; Mo 0.47 -1.74 -1.93; Mo 0.48 2.55 -0.62; Mo 2.25 0.77 -2.32; Mo -2.25 -1.71 -1.92; Mo -2.24 2.52 -0.61; Mo -3.20 0.78 -2.33; Mo 3.18 -1.72 -1.94; Mo 3.15 2.56 -0.60"}}, "clean_surface": {"work_function_eV": {"r²SCAN+rVV10": 4.47, "PBEsol": 4.47, "RPBE": 4.2}, "largest_Hirshfeld_moment_of_an_atom_muB": {"r²SCAN+rVV10": 0.27, "PBEsol": 0.0, "RPBE": 0.0}}, "free_atom": {"moment_muB": {"r²SCAN+rVV10": 0.0, "PBEsol": 0.0, "RPBE": 0.0}}, "notes_on_the_results": {"doubts": ["The clean slab is magnetic in r²SCAN+rVV10 (up to 0.27 μB on an atom), but not in PBEsol and RPBE. That magnetism may be an error of the functional, which its values then carry."]}, "run_times": ["r²SCAN+rVV10 relaxation of a bulk metal in the DFT code (1 atoms): 9 s on 8 vCPUs (AMD EPYC).", "r²SCAN+rVV10 relaxation of a clean slab (80 atoms): 1,062 s on 16 vCPUs (AMD EPYC).", "search for sites and paths on the learned potential PET-MAD-S v1.6.0 (81 atoms): 404 s on 8 vCPUs (AMD EPYC).", "r²SCAN+rVV10 single points that steer the search in the DFT code, 7 runs (81 atoms): 159 to 1,026 s each on 16 vCPUs (AMD EPYC, Intel Xeon).", "search for sites and paths on the learned potential PET-OMAD-S v1.0.0, corrected to the DFT points so far, 3 runs (81 atoms): 244 to 543 s each on 8 vCPUs (AMD EPYC).", "r²SCAN+rVV10 points that settle a minimum, and its search for lower states, in the DFT code, 3 runs (81 atoms): 1,734 to 1,856 s each on 16 vCPUs (Intel Xeon).", "r²SCAN+rVV10 points that settle a saddle, and its search for lower states, in the DFT code, 4 runs (81 atoms): 1,789 to 2,478 s each on 16 vCPUs (AMD EPYC, Intel Xeon).", "r²SCAN+rVV10 single point of a clean slab, with the search for lower states, in the DFT code (80 atoms): 1,233 s on 16 vCPUs (AMD EPYC).", "r²SCAN+rVV10 states of a free atom in the DFT code (1 atoms): 108 s on 8 vCPUs (AMD EPYC).", "r²SCAN+rVV10 single points for the adatom's vibrations in the DFT code, 6 runs (81 atoms): 963 to 2,940 s each on 16 vCPUs (AMD EPYC, AMD EPYC 9755, Intel Xeon).", "PBEsol relaxation of a bulk metal in the DFT code (1 atoms): 7 s on 8 vCPUs (AMD EPYC).", "PBEsol relaxation of a clean slab, 2 runs (80 atoms): 63 to 334 s each on 16 vCPUs (AMD EPYC).", "PBEsol single point of a clean slab, with the search for lower states, in the DFT code (80 atoms): 290 s on 16 vCPUs (AMD EPYC).", "PBEsol states of a free atom in the DFT code (1 atoms): 14 s on 8 vCPUs (AMD EPYC).", "PBEsol points that settle a minimum, and its search for lower states, in the DFT code, 3 runs (81 atoms): 598 to 1,527 s each on 16 vCPUs (AMD EPYC, Intel Xeon).", "PBEsol points that settle a saddle, and its search for lower states, in the DFT code, 4 runs (81 atoms): 401 to 679 s each on 16 vCPUs (AMD EPYC, Intel Xeon).", "RPBE relaxation of a bulk metal in the DFT code (1 atoms): 7 s on 8 vCPUs (AMD EPYC).", "RPBE relaxation of a clean slab, 2 runs (80 atoms): 54 to 359 s each on 16 vCPUs (AMD EPYC).", "RPBE single point of a clean slab, with the search for lower states, in the DFT code (80 atoms): 329 s on 16 vCPUs (AMD EPYC).", "RPBE states of a free atom in the DFT code (1 atoms): 18 s on 8 vCPUs (AMD EPYC).", "RPBE points that settle a minimum, and its search for lower states, in the DFT code, 3 runs (81 atoms): 433 to 900 s each on 16 vCPUs (AMD EPYC, Intel Xeon).", "RPBE points that settle a saddle, and its search for lower states, in the DFT code, 4 runs (81 atoms): 613 to 1,234 s each on 16 vCPUs (AMD EPYC)."]}